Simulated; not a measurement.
{"formula": "Fe5B6", "space_group": "Cmmm", "property": "electric field gradients and quadrupole couplings", "method": {"name": "r²SCAN", "program": "dft", "known_error": "In our tests on 74 crystals, none a known magnet or with a U, 83 quadrupole couplings lay typically 10% from the measured ones, but small ones can be far off, and in four salts with nearly degenerate d orbitals Fe's Mössbauer splittings were mostly 1.6 to 3 times too large."}, "notes": ["The gradients are for atoms at rest. Vzz is the tensor's principal value of largest size. A coupling is the size of eQVzz/h, for the isotope's tabulated quadrupole moment Q (Stone, IAEA, INDC(NDS)-0833, 2021). A site's number counts its element's sites in the structure's order.", "The gradients are those of the magnetic state, whose order, uneven filling of the orbitals or slight distortion can give a site a gradient or an asymmetry that the structure's symmetry forbids. Where it makes a site's atoms differ, the largest is given. An NQR line leaves out the hyperfine field of that order, which would split it.", "The remaining notes are on the crystal's structure and ground state.", "r²SCAN puts the magnetic metals Cr, Fe and Co too low in energy beside many of their compounds, so one that has been made can seem unstable, most of all where that element is among its competing phases.", "r²SCAN can give a metal moments that are too large, or that the real one lacks, and can choose the wrong order."], "caution": "Some of these results are doubtful; see the notes after them.", "structure": {"cell": {"a": 2.931, "b": 20.336, "c": 2.904}, "sites": [["Fe", "2a", 0, 0, 0], ["Fe", "4i", 0, 0.3828, 0], ["Fe", "4j", 0, 0.1964, 0.5], ["B", "4i", 0, 0.275, 0], ["B", "4j", 0, 0.0898, 0.5], ["B", "4j", 0, 0.4579, 0.5]], "relaxed_in": "r²SCAN", "starting_structure": "a calculated one from the Alexandria database"}, "values": {"sites": {"Fe1": {"Vzz_1e21_V_per_m2": 3.1, "asymmetry": 0.44}, "Fe2": {"Vzz_1e21_V_per_m2": -3.0, "asymmetry": 0.38}, "Fe3": {"Vzz_1e21_V_per_m2": -2.57, "asymmetry": 0.05}, "B1": {"Vzz_1e21_V_per_m2": -0.2, "asymmetry": 0.67, "Vzz_axis": "along a", "isotope": "11B", "quadrupole_coupling_size_MHz": 0.196, "highest_NQR_line_MHz": 0.105}, "B2": {"Vzz_1e21_V_per_m2": -0.57, "asymmetry": 0.41, "Vzz_axis": "along a", "isotope": "11B", "quadrupole_coupling_size_MHz": 0.562, "highest_NQR_line_MHz": 0.289}, "B3": {"Vzz_1e21_V_per_m2": -0.66, "asymmetry": 0.78, "Vzz_axis": "along b (towards a neighbouring B)", "isotope": "11B", "quadrupole_coupling_size_MHz": 0.651, "highest_NQR_line_MHz": 0.357}}}, "ground_state": {"method": "r²SCAN", "program": "dft", "energy_above_hull_meV_per_atom": 54, "magnetic_order": "ferromagnetic"}, "notes_on_the_results": {"notes": ["By Löwdin's projections, B1's p orbital along the axis of Vzz holds 0.90 electrons, and the two across it 0.95 each on average; B2's p orbital along the axis of Vzz holds 0.91 electrons, and the two across it 0.92 each on average; B3's p orbital along the axis of Vzz holds 0.94 electrons, and the two across it 0.90 each on average. These counts move charge from anions to cations, so they compare only between sites with like neighbours, and to about 0.03 electron. In our tests an imbalance of under 0.2 electron followed the gradient poorly.", "At Fe1, Fe2 and Fe3, a coarser mesh of k-points may change the gradient by up to a quarter, or by 0.04 × 10²¹ V/m² where it is small."]}, "run_times": {"this_property": ["r²SCAN single point with electric field gradients, 2 runs (11 atoms, spin-polarised): 25 s (1,008 k-points) and 56 s (2,112 k-points) on 16 vCPUs (AMD EPYC).", "r²SCAN single point (11 atoms, 1,008 k-points, spin-polarised): 36 s on 16 vCPUs (AMD EPYC).", "Together these used 31 vCPU-minutes."]}}